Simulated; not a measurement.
{"formula": "Sc2AgC", "space_group": "R-3m", "property": "a calculation that gave no result", "of": {"calculation": "magnetocrystalline anisotropy", "settings": {"functional": "r2SCAN", "self-consistent": false}}, "method": {"name": "magnetocrystalline anisotropy, for the crystal as relaxed in r²SCAN", "program": "dft"}, "notes": ["The remaining notes are on the crystal's structure and ground state.", "r²SCAN can give a metal moments that are too large, or that the real one lacks, and can choose the wrong order."], "structure": {"cell": {"a": 3.331, "c": 21.5}, "sites": [["Sc", "6c", 0, 0, 0.2237], ["Ag", "3a", 0, 0, 0], ["C", "3b", 0, 0, 0.5]], "relaxed_in": "r²SCAN", "starting_structure": "a calculated one from the Alexandria database"}, "ground_state": {"method": "r²SCAN", "program": "dft", "energy_above_hull_meV_per_atom": 54, "magnetic_order": "ferromagnetic", "kind_of_order_is_decided_in_this_method": false}, "notes_on_the_results": {"notes": ["The anisotropy is not settled, since the spins' response to spin–orbit coupling could not be solved."]}, "run_times": {"this_calculation": ["r²SCAN single point with force-theorem magnetic anisotropy, stopped by an error (4 atoms, 784 k-points, spin-polarised): 14 s on 16 vCPUs (AMD EPYC)."]}}